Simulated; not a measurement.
{"series": "Guests making the same hops into vacancies of amorphous Ta₅₀C₂₅N₂₅, in which only the guest changes", "guest": "Pd", "host": "amorphous Ta₅₀C₂₅N₂₅", "what": "One Pd atom on a site of Ta, hopping into a vacancy of that site's element beside it. A real glass needn't diffuse by vacancies, which can close up, above all when it's warm.", "method": "Plane-wave PAW DFT in our DFT code, in neutral cells at the host's own lattice, with a Gaussian smearing of 0.1 eV and no vibrational terms. r²SCAN relaxed the atoms to about 0.025 eV/Å, and ran climbing-image elastic bands to 0.06, at the one k-point (¼, ¼, ¼) and without the program's default test that a top has only one unstable direction. Its energies are single points with a search for lower electronic states, on a shifted 2×2×2 mesh, with a smooth cutoff centred on 510 eV, and are extrapolated to no smearing. PBEsol and RPBE have the same structures, scaled to the host's volume in that functional, with no relaxation or search of their own, so a very low barrier can come out negative. They start from r²SCAN's state, or for a foreign guest from V to Ni afresh, with a moment on it.", "search": "The learned potential PET-MAD-S 1.6 tried 24 random vacancies, each with up to three of its nearest like atoms. 22 stayed open at both ends of a hop with a barrier, and each took its easiest such hop. r²SCAN ran 12 of them for the host's own atom, and these are among those that it confirmed. So they aren't a fair sample of all its sites, and probably favour that atom over a guest. A guest starts from that atom's band. The potential also relaxed three bowed paths for it, and r²SCAN ran the lowest that went another way, if that was about as low. Other neighbours' hops, and the vacancy's way back round the guest, weren't tried.", "definitions": "The substitution energy is that of exchanging a host atom for the guest, with both elements as reservoirs. It and the binding count from any lower state to which the host relaxed once its atom was put back (host_settled_by_eV). A vacancy's formation energy is against its own element too. The binding is positive where the guest makes the vacancy cheaper to form. The barrier is the path's top over its start. The activation over the host's own atom is the guest's barrier, less that atom's on the same hop and less the binding. An element's reference is its crystal, relaxed in each functional: face-centred cubic Pd (μB an atom: 0.4 in r²SCAN, 0.2 in PBEsol, 0.4 in RPBE, though the real metal is no magnet); body-centred cubic Ta. A rate is (kT/h) exp(−barrier/kT), with that prefactor assumed, for a guest that is already at the start. It ignores the hop back, and so is no rate of diffusion. Neighbours lie within 0.45 Å of the sum of the two covalent radii. Charges and volumes are Bader's, and are null where the program warned of unstable basins at or beside the guest, and for Be, whose charges proved erratic. Moments are Hirshfeld's, and in a host that is otherwise no magnet a small one on the cell alone may be an artefact. atoms_near lists those within 3.6 Å of the guest, by their x, y and z from it in Å. band is at the one k-point, and gives each image's distance of the guest from its start in Å, and its energy in eV. Of the other bands, an unfinished one was usually stopped as too high, so its top is no saddle, and one to no well ends under 0.05 eV below its top. band's_warnings are the program's own codes. estimated_change_at_a_relaxed_volume_eV comes from the pressures and the bulk modulus, and isn't included in any value.", "lab_check": "This sort of host hasn't been checked. In metallic glasses, changes between guests in the main method's mean activation over the host's own atom missed those in measured activation energies of diffusion by 105% of their size.", "known_errors": "Sites differ, and one guest's barriers in one host scatter by a median 60% of their mean. A missed path leaves a barrier too high. Twice as many bowed paths from another seed moved 48 barriers by a mean of 0.000 eV (0.0% of their mean size). Going from the one k-point to the mesh moved 1309 barriers of voids and vacancies by a mean of 0.05 eV (5% of their mean size), and a 3×3×3 mesh then moved 16 voids' barriers by a mean of 0.02 eV (1% of their mean size). VASP's r²SCAN, on the same structures, differed from 23 barriers by a mean of 0.005 eV (0.5% of their mean size). The test of a top's order left 13 voids' barriers unchanged, 12 of them in metallic glasses. Three more, in trial cells of nitrides, gave no comparison, as the repeat found a lower start. No larger cell was tried.", "the_host": {"cells": "3 periodic cells with no surface, chosen from four or five for a low energy and no strong Bragg peak, though so small a cell can be partly ordered or demixed. Learned potentials quenched them from the melt (NEP89, under 1 GPa, at about 800 K/ps; PET-MAD-S 1.6 at about 400 K/ps), with springs to keep hot anions from pairing. The learned PET-MAD-S 1.6 annealed each briefly and kept whichever of 370 or more local disturbances, swaps of unlike atoms among them, lowered it, and r²SCAN relaxed it to about zero stress. Such a glass can still settle further, and a deposited film can be more porous, less pure or crystalline.", "atoms_in_a_cell": {"C": 28, "N": 28, "Ta": 56}, "in_r²SCAN_without_spin": {"density_g_cm3": 13.26, "one_cell's_rough_bulk_modulus_GPa": 240, "states_at_the_Fermi_level_per_eV_and_atom": 0.29, "mean_Bader_charges_e": {"C": -1.75, "N": -1.7, "Ta": 1.73}}}, "over_the_hops": {"on_Ta_sites": {"substitution_energy_eV": {"count": 4, "mean": {"r²SCAN": 1.59, "PBEsol": 1.69, "RPBE": 1.47}, "r²SCAN's_range": [0.33, 2.46], "r²SCAN's_standard_error": 0.45, "methods'_agreement_beyond_0.05_eV": {"on_each_member's_sign": {"agree": 4, "disagree": 0}, "on_each_pair's_order": {"agree": 5, "disagree": 1}}}, "binding_to_the_vacancy_eV": {"count": 2, "mean": {"r²SCAN": -0.43, "PBEsol": -0.48, "RPBE": -0.37}, "r²SCAN's_range": [-0.68, -0.18], "r²SCAN's_standard_error": 0.25, "methods'_agreement_beyond_0.05_eV": {"on_each_member's_sign": {"agree": 2, "disagree": 0}, "on_each_pair's_order": {"agree": 1, "disagree": 0}}}, "barrier_eV": {"count": 4, "mean": {"r²SCAN": 0.2, "PBEsol": 0.22, "RPBE": 0.18}, "r²SCAN's_range": [0.12, 0.31], "r²SCAN's_standard_error": 0.05, "methods'_agreement_beyond_0.05_eV": {"on_each_member's_sign": {"agree": 4, "disagree": 0}, "on_each_pair's_order": {"agree": 3, "disagree": 2, "too_close_to_tell": 1}}}, "activation_over_the_host's_own_atom_eV": {"count": 2, "mean": {"r²SCAN": -1.03, "PBEsol": -1.03, "RPBE": -1.05}, "r²SCAN's_range": [-1.23, -0.84], "r²SCAN's_standard_error": 0.19, "methods'_agreement_beyond_0.05_eV": {"on_each_member's_sign": {"agree": 2, "disagree": 0}, "on_each_pair's_order": {"agree": 1, "disagree": 0}}}}}, "hops": [{"hop": 1, "cell": 1, "between_sites_of": "Ta", "doubts": ["Some of these results are doubtful; see the notes after them."], "barrier_eV": {"r²SCAN": 0.13, "PBEsol": 0.22, "RPBE": 0.16}, "end_over_start_eV": {"r²SCAN": 0.1, "PBEsol": 0.25, "RPBE": 0.2}, "substitution_energy_eV": {"r²SCAN": 0.33, "PBEsol": 0.43, "RPBE": 0.35}, "binding_to_the_vacancy_eV": {"r²SCAN": -0.18, "PBEsol": -0.29, "RPBE": -0.16}, "activation_over_the_host's_own_atom_eV": {"r²SCAN": -1.23, "PBEsol": -1.06, "RPBE": -1.22}, "barrier_of_the_host's_own_atom_eV": {"r²SCAN": 1.54, "PBEsol": 1.58, "RPBE": 1.54}, "vacancy's_formation_energy_with_no_guest_eV": {"r²SCAN": 2.7, "PBEsol": 3.16, "RPBE": 2.43}, "log10_of_the_hop's_rate_per_s": {"100 °C": {"r²SCAN": 11.2, "PBEsol": 9.9, "RPBE": 10.8, "spread": 1.3}, "400 °C": {"r²SCAN": 12.2, "PBEsol": 11.5, "RPBE": 12.0, "spread": 0.7}}, "in_r²SCAN": {"with_no_vacancy": {"distance_from_the_site_Å": 0.3, "neighbours": {"C": {"count": 3, "shortest_Å": 2.16, "mean_Å": 2.26}, "Ta": {"count": 10, "shortest_Å": 2.7, "mean_Å": 3.07}}, "charge_e": -0.54, "volume_Å³": 18.0, "moment_μB": 0.0}, "at_the_start": {"neighbours": {"C": {"count": 2, "shortest_Å": 2.09, "mean_Å": 2.12}, "Ta": {"count": 7, "shortest_Å": 2.72, "mean_Å": 3.04}}, "charge_e": -0.37, "volume_Å³": 20.4, "moment_μB": 0.0, "atoms_near": "C 0.34 2.03 0.32; C -0.32 -1.12 -1.80; Ta 1.21 0.89 2.27; Ta 0.36 -2.70 -0.67; C -2.53 -1.19 0.38; Ta -2.00 0.01 2.13; Ta -0.35 0.55 -3.08; Ta -3.01 0.65 -0.71; Ta 1.23 -2.08 2.08; N -1.98 1.67 -2.09; Ta -1.14 2.79 1.45; Ta -0.48 3.16 -1.58; N 2.21 -2.83 0.24"}, "at_the_top": {"neighbours": {"C": {"count": 2, "shortest_Å": 2.14, "mean_Å": 2.16}, "Ta": {"count": 5, "shortest_Å": 2.66, "mean_Å": 2.99}}, "charge_e": -0.42, "volume_Å³": 21.7, "moment_μB": 0.0, "atoms_near": "C -0.27 2.09 0.39; C -0.94 -1.04 -1.68; Ta 0.63 0.94 2.40; Ta -0.19 -2.62 -0.57; Ta 0.69 -2.02 2.15; Ta -0.92 0.61 -3.00; C -3.06 -1.12 0.46; N 1.66 -2.84 0.34; Ta -2.57 0.08 2.21; N 2.80 -0.28 -2.00; C 0.40 2.09 -2.78; Ta 3.09 -1.68 -0.64"}, "moving_most_across_the_top": "the guest", "at_the_end": {"neighbours": {"C": {"count": 2, "shortest_Å": 2.29, "mean_Å": 2.29}, "Ta": {"count": 5, "shortest_Å": 2.68, "mean_Å": 2.93}}, "charge_e": -0.46, "volume_Å³": 21.6, "moment_μB": 0.0}, "jump_Å": 1.17, "neighbours_left_behind": 3, "other_atoms_that_moved_over_1_Å": [], "band": [[0.0, 0.0], [0.1, 0.02], [0.3, 0.06], [0.6, 0.11], [0.8, 0.08], [0.9, 0.04], [1.1, -0.02], [1.2, -0.03]], "moved_with_spin": false, "rise_in_the_cell's_pressure_from_start_to_top_GPa": -0.08, "estimated_change_at_a_relaxed_volume_eV": {"barrier": 0.0}}, "notes_on_the_results": {"doubts": ["The end lies under 0.05 eV below the top, on the band or in the single points, so the guest may fall straight back.", "At the end, the guest lies over 1 Å from its place in the hop of the host's own atom."]}}, {"hop": 2, "cell": 2, "between_sites_of": "Ta", "no_binding": "The guest's places with and without the vacancy are 1.1 Å apart, so the difference between two sites might count as binding.", "doubts": ["Some of these results are doubtful; see the notes after them."], "barrier_eV": {"r²SCAN": 0.12, "PBEsol": 0.19, "RPBE": 0.11}, "end_over_start_eV": {"r²SCAN": -0.46, "PBEsol": -0.45, "RPBE": -0.44}, "substitution_energy_eV": {"PBEsol": 1.92, "RPBE": 1.56}, "barrier_of_the_host's_own_atom_eV": {"r²SCAN": 1.11, "PBEsol": 1.12, "RPBE": 0.91}, "vacancy's_formation_energy_with_no_guest_eV": {"r²SCAN": 2.4, "PBEsol": 2.93, "RPBE": 2.15}, "log10_of_the_hop's_rate_per_s": {"100 °C": {"r²SCAN": 11.3, "PBEsol": 10.4, "RPBE": 11.4, "spread": 1.0}, "400 °C": {"r²SCAN": 12.3, "PBEsol": 11.7, "RPBE": 12.3, "spread": 0.6}}, "in_r²SCAN": {"with_no_vacancy": {"distance_from_the_site_Å": 0.7, "neighbours": {"C": {"count": 2, "shortest_Å": 2.3, "mean_Å": 2.4}, "N": {"count": 1, "shortest_Å": 2.23, "mean_Å": 2.23}, "Ta": {"count": 6, "shortest_Å": 2.7, "mean_Å": 2.85}}, "charge_e": -0.26, "volume_Å³": 16.6, "moment_μB": 0.0}, "at_the_start": {"neighbours": {"C": {"count": 3, "shortest_Å": 2.18, "mean_Å": 2.2}, "Ta": {"count": 6, "shortest_Å": 2.98, "mean_Å": 3.2}}, "charge_e": 0.19, "volume_Å³": 19.1, "moment_μB": 0.0, "atoms_near": "C -0.01 1.33 -1.72; C -0.23 1.30 1.75; C 0.39 -1.54 -1.58; Ta -0.83 -0.31 -2.85; Ta -0.69 2.89 0.38; C -0.31 -2.86 0.91; Ta -1.41 -2.55 -0.86; C 0.50 2.64 -1.50; N -2.89 -0.86 -0.69; Ta 0.79 0.22 3.19; C 2.69 -1.91 0.87; Ta 1.51 -3.01 -0.58; N -2.67 -1.00 1.94; Ta -2.40 0.96 2.31; C 3.01 0.20 -1.74; Ta 1.14 -2.47 2.29"}, "at_the_top": {"neighbours": {"C": {"count": 2, "shortest_Å": 2.16, "mean_Å": 2.28}, "Ta": {"count": 5, "shortest_Å": 2.82, "mean_Å": 3.12}}, "charge_e": 0.17, "volume_Å³": 19.2, "moment_μB": 0.0, "atoms_near": "C -0.90 1.46 1.31; C -0.29 -1.31 -2.00; C 1.95 -1.69 0.41; C -1.08 1.57 -1.88; Ta 0.13 0.39 2.78; C -1.00 -2.71 0.46; Ta 0.44 -2.30 1.85; Ta 0.81 -2.81 -1.05; C 2.36 0.41 -2.23; Ta -1.41 2.97 -0.15; C -0.15 2.68 -2.02; Ta -2.08 -2.37 -1.31; Ta 2.90 -0.55 1.95"}, "moving_most_across_the_top": "the guest", "at_the_end": {"neighbours": {"C": {"count": 2, "shortest_Å": 2.22, "mean_Å": 2.33}, "Ta": {"count": 7, "shortest_Å": 2.86, "mean_Å": 3.1}}, "charge_e": -0.13, "volume_Å³": 19.3, "moment_μB": 0.0}, "jump_Å": 1.92, "neighbours_left_behind": 6, "other_atoms_that_moved_over_1_Å": [], "band": [[0.0, 0.0], [0.3, -0.02], [0.9, 0.09], [1.5, -0.16], [1.9, -0.38], [1.9, -0.39], [1.9, -0.43]], "band's_warnings": ["neb_end_point"], "other_bands'_tops_eV": ["0.09"], "moved_with_spin": false, "rise_in_the_cell's_pressure_from_start_to_top_GPa": -0.32, "estimated_change_at_a_relaxed_volume_eV": {"barrier": 0.0}}, "notes_on_the_results": {"doubts": ["At the end, the guest lies over 1 Å from its place in the hop of the host's own atom."]}}, {"hop": 3, "cell": 2, "between_sites_of": "Ta", "no_binding": "The guest's places with and without the vacancy are 1.4 Å apart, so the difference between two sites might count as binding.", "doubts": ["Some of these results are doubtful; see the notes after them."], "barrier_eV": {"r²SCAN": 0.31, "PBEsol": 0.37, "RPBE": 0.31}, "end_over_start_eV": {"r²SCAN": 0.26, "PBEsol": 0.33, "RPBE": 0.26}, "substitution_energy_eV": {"r²SCAN": 1.82, "PBEsol": 1.8, "RPBE": 1.69}, "barrier_of_the_host's_own_atom_eV": {"r²SCAN": 0.99, "PBEsol": 0.83, "RPBE": 0.94}, "vacancy's_formation_energy_with_no_guest_eV": {"r²SCAN": 2.45, "PBEsol": 3.0, "RPBE": 2.22}, "log10_of_the_hop's_rate_per_s": {"100 °C": {"r²SCAN": 8.7, "PBEsol": 7.9, "RPBE": 8.7, "spread": 0.8}, "400 °C": {"r²SCAN": 10.8, "PBEsol": 10.4, "RPBE": 10.8, "spread": 0.4}}, "in_r²SCAN": {"with_no_vacancy": {"distance_from_the_site_Å": 0.7, "neighbours": {"C": {"count": 2, "shortest_Å": 2.14, "mean_Å": 2.34}, "N": {"count": 1, "shortest_Å": 2.22, "mean_Å": 2.22}, "Ta": {"count": 9, "shortest_Å": 2.74, "mean_Å": 2.96}}, "charge_e": -0.32, "volume_Å³": 16.6, "moment_μB": 0.0}, "at_the_start": {"neighbours": {"C": {"count": 3, "shortest_Å": 2.08, "mean_Å": 2.2}, "N": {"count": 1, "shortest_Å": 2.17, "mean_Å": 2.17}, "Ta": {"count": 7, "shortest_Å": 2.86, "mean_Å": 3.11}}, "charge_e": 0.22, "volume_Å³": 16.8, "moment_μB": 0.0, "atoms_near": "C -1.25 -0.96 -1.35; C -1.30 -0.21 1.71; N 1.41 -0.13 1.65; C 1.85 0.00 -1.49; Ta -2.58 -1.21 0.28; Ta 2.72 0.92 0.25; Ta -1.82 1.44 -1.83; Ta 0.96 1.84 -2.26; Ta 0.70 -1.26 -2.81; C -1.03 2.98 -0.56; Ta -0.01 -1.22 3.11; C -2.67 0.26 2.07; C 1.17 -2.91 -1.44; Ta 2.82 -1.86 -0.74; N -3.35 0.77 -0.43; C -0.42 0.52 -3.48"}, "at_the_top": {"neighbours": {"C": {"count": 3, "shortest_Å": 2.16, "mean_Å": 2.34}, "N": {"count": 1, "shortest_Å": 2.32, "mean_Å": 2.32}, "Ta": {"count": 6, "shortest_Å": 2.69, "mean_Å": 3.07}}, "charge_e": 0.11, "volume_Å³": 16.7, "moment_μB": 0.0, "atoms_near": "C -1.15 -0.90 1.59; N 1.61 -0.86 1.44; C -0.75 2.18 -0.65; C -0.97 -1.69 -1.50; Ta -1.60 0.73 -2.03; C 2.12 -0.73 -1.73; Ta 2.88 0.19 0.06; Ta 1.19 1.12 -2.46; Ta -2.30 -1.87 0.08; N -3.14 0.05 -0.60; C -2.52 -0.48 1.98; C 2.26 1.75 1.63; Ta -1.16 0.68 3.12; Ta 0.20 -1.94 2.92; N -0.67 2.51 2.38"}, "moving_most_across_the_top": "the guest", "at_the_end": {"neighbours": {"C": {"count": 2, "shortest_Å": 2.15, "mean_Å": 2.17}, "N": {"count": 1, "shortest_Å": 2.33, "mean_Å": 2.33}, "Ta": {"count": 7, "shortest_Å": 2.76, "mean_Å": 3.13}}, "charge_e": 0.09, "volume_Å³": 16.8, "moment_μB": 0.0}, "jump_Å": 1.14, "neighbours_left_behind": 4, "other_atoms_that_moved_over_1_Å": [], "band": [[0.0, 0.0], [0.2, 0.04], [0.4, 0.14], [0.6, 0.28], [0.8, 0.3], [0.9, 0.29], [1.1, 0.25]], "moved_with_spin": false, "rise_in_the_cell's_pressure_from_start_to_top_GPa": -0.08, "estimated_change_at_a_relaxed_volume_eV": {"barrier": 0.0}}, "notes_on_the_results": {"doubts": ["The end lies under 0.05 eV below the top, on the band or in the single points, so the guest may fall straight back."]}}, {"hop": 4, "cell": 3, "between_sites_of": "Ta", "barrier_eV": {"r²SCAN": 0.24, "PBEsol": 0.1, "RPBE": 0.15}, "end_over_start_eV": {"r²SCAN": -1.17, "PBEsol": -1.32, "RPBE": -1.23}, "substitution_energy_eV": {"r²SCAN": 2.46, "PBEsol": 2.6, "RPBE": 2.29}, "binding_to_the_vacancy_eV": {"r²SCAN": -0.68, "PBEsol": -0.67, "RPBE": -0.59}, "activation_over_the_host's_own_atom_eV": {"r²SCAN": -0.84, "PBEsol": -1.01, "RPBE": -0.87}, "barrier_of_the_host's_own_atom_eV": {"r²SCAN": 1.76, "PBEsol": 1.78, "RPBE": 1.61}, "vacancy's_formation_energy_with_no_guest_eV": {"PBEsol": 3.62, "RPBE": 2.88}, "log10_of_the_hop's_rate_per_s": {"100 °C": {"r²SCAN": 9.7, "PBEsol": 11.5, "RPBE": 10.9, "spread": 1.8}, "400 °C": {"r²SCAN": 11.4, "PBEsol": 12.4, "RPBE": 12.0, "spread": 1.0}}, "in_r²SCAN": {"with_no_vacancy": {"distance_from_the_site_Å": 0.6, "neighbours": {"N": {"count": 3, "shortest_Å": 2.05, "mean_Å": 2.18}, "Ta": {"count": 7, "shortest_Å": 2.69, "mean_Å": 2.97}}, "charge_e": 0.0, "volume_Å³": 16.6, "moment_μB": 0.0}, "at_the_start": {"neighbours": {"N": {"count": 3, "shortest_Å": 2.03, "mean_Å": 2.2}, "Ta": {"count": 5, "shortest_Å": 2.59, "mean_Å": 2.95}}, "charge_e": 0.14, "volume_Å³": 16.9, "moment_μB": 0.0, "atoms_near": "N 1.30 -0.77 1.36; N -0.90 1.39 -1.28; N 0.94 -1.88 -1.30; N -1.49 -1.95 0.74; Ta -0.91 2.33 0.69; Ta 2.69 -0.71 -0.09; C -1.93 0.95 1.82; Ta 1.15 1.92 -1.73; Ta -0.85 -2.92 -0.94; N -2.52 -1.31 -1.69; C 2.68 0.49 -1.93; Ta -1.48 0.27 -3.01; N 0.90 3.35 -0.05"}, "at_the_top": {"neighbours": {"C": {"count": 1, "shortest_Å": 2.15, "mean_Å": 2.15}, "N": {"count": 3, "shortest_Å": 2.04, "mean_Å": 2.23}, "Ta": {"count": 7, "shortest_Å": 2.57, "mean_Å": 3.27}}, "charge_e": 0.3, "volume_Å³": 17.5, "moment_μB": 0.0, "atoms_near": "N 1.72 -0.82 0.72; C -1.53 1.02 1.12; N -1.11 -1.91 0.09; N -0.49 1.42 -1.91; Ta -0.55 2.51 -0.05; N 1.35 -1.81 -1.96; Ta 3.00 -0.67 -0.80; Ta -0.46 -2.84 -1.61; Ta -2.99 -1.38 -0.33; N -2.12 -1.24 -2.35; Ta 1.50 1.99 -2.40; Ta 1.68 -2.67 1.56; Ta 2.71 0.04 2.27"}, "moving_most_across_the_top": "the guest", "at_the_end": {"neighbours": {"C": {"count": 2, "shortest_Å": 2.07, "mean_Å": 2.14}, "N": {"count": 1, "shortest_Å": 2.25, "mean_Å": 2.25}, "Ta": {"count": 8, "shortest_Å": 2.75, "mean_Å": 3.02}}, "charge_e": -0.19, "volume_Å³": 17.4, "moment_μB": 0.0}, "jump_Å": 2.81, "neighbours_left_behind": 6, "other_atoms_that_moved_over_1_Å": [], "band": [[0.0, 0.0], [0.3, 0.06], [0.8, 0.24], [1.4, -0.36], [2.0, -0.91], [2.5, -1.11], [2.8, -1.28]], "moved_with_spin": false, "rise_in_the_cell's_pressure_from_start_to_top_GPa": 0.03, "estimated_change_at_a_relaxed_volume_eV": {"barrier": 0.0}}}], "run_times": ["r²SCAN relaxations and elastic bands in our DFT code, for a hop into a vacancy, 4 runs (111 atoms): 32 to 45 s each on one H200.", "searches for lower electronic states, and single points in r²SCAN, PBEsol and RPBE, in our DFT code, 6 runs (111 to 112 atoms): 37 to 116 s each on one H200.", "a search for paths on the learned potential PET-MAD-S 1.6, 4 runs (111 atoms): 879 to 983 s each on 4 vCPUs (AMD EPYC).", "r²SCAN relaxations and elastic bands in our DFT code, for a hop into a vacancy, 4 runs (111 atoms): 36 to 69 s each on one H100.", "searches for lower electronic states, and single points in r²SCAN, PBEsol and RPBE, in our DFT code, 9 runs (111 to 112 atoms): 38 to 151 s each on one H100.", "r²SCAN relaxations in our DFT code, of a guest on the host's site, 4 runs (112 atoms): 672 to 1,680 s each on 8 vCPUs (Intel Xeon).", "r²SCAN relaxation of an element's crystal in our DFT code, 2 runs (1 atoms): 9 to 11 s each on 8 vCPUs (AMD EPYC).", "PBEsol relaxation of an element's crystal in our DFT code, 2 runs (1 atoms): 8 to 9 s each on 8 vCPUs (AMD EPYC).", "RPBE relaxation of an element's crystal in our DFT code, 2 runs (1 atoms): 8 to 9 s each on 8 vCPUs (AMD EPYC)."]}